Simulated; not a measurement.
{"formula": "In2AlAs3", "space_group": "I-4m2", "property": "infrared spectrum", "method": {"name": "r²SCAN+rVV10, from the harmonic vibrations at Γ and the Born charges, with the response to a field in r²SCAN", "program": "dft", "known_error": "In our tests of r²SCAN on 200 measured infrared and Raman lines of 41 crystals, half of the frequencies were within 1.6% and nine in ten within 7%, soft ones worst, but no intensity was compared with a measurement."}, "notes": ["By symmetry, the optical modes are 2A1, seen in Raman spectra alone; and 3B2 + 5E, seen in both Raman and infrared spectra.", "Only a few kinds of bond are examined in naming a mode's motion, so it may also stretch others.", "The lines are at their harmonic, transverse frequencies. Stability away from Γ wasn't calculated. Intensities are areas, averaged over directions and for a mole of the formula as it's written. A relative one has the largest as 100, and is null where symmetry forbids the line. Brackets give the direction of the field that is absorbed. Only the main shares of the kinetic energy are given."], "caution": "The crystal's structure or ground state is in some doubt; see the notes after the results.", "values": {"infrared_active_lines": 8, "strongest_line_cm-1": 330, "its_intensity_km_per_mol": 627, "total_intensity_km_per_mol": 1539, "highest_polar_longitudinal_frequency_cm-1": 362, "lines": [{"frequency_cm-1": 52, "symmetry": "E (⊥ c)", "relative_intensity": 0, "raman_active": true, "kinetic_energy": "In 68%, As 32%"}, {"frequency_cm-1": 78, "symmetry": "E (⊥ c)", "relative_intensity": 2, "raman_active": true, "kinetic_energy": "As 61%, Al 21%, In 19%"}, {"frequency_cm-1": 136, "symmetry": "A1", "relative_intensity": null, "raman_active": true, "kinetic_energy": "In 66%, As 34%"}, {"frequency_cm-1": 166, "symmetry": "B2 (∥ c)", "relative_intensity": 5, "raman_active": true, "kinetic_energy": "As 74%, In 17%"}, {"frequency_cm-1": 216, "symmetry": "E (⊥ c)", "relative_intensity": 18, "raman_active": true, "kinetic_energy": "As 69%, In 31%", "motion": "stretches In–As"}, {"frequency_cm-1": 219, "symmetry": "E (⊥ c)", "relative_intensity": 48, "raman_active": true, "kinetic_energy": "As 65%, In 35%", "motion": "stretches In–As"}, {"frequency_cm-1": 226, "symmetry": "A1", "relative_intensity": null, "raman_active": true, "kinetic_energy": "As 66%, In 34%", "motion": "stretches In–As"}, {"frequency_cm-1": 227, "symmetry": "B2 (∥ c)", "relative_intensity": 39, "raman_active": true, "kinetic_energy": "As 65%, In 35%", "motion": "stretches In–As"}, {"frequency_cm-1": 330, "symmetry": "E (⊥ c)", "relative_intensity": 100, "raman_active": true, "kinetic_energy": "Al 73%, As 27%", "motion": "stretches Al–As"}, {"frequency_cm-1": 352, "symmetry": "B2 (∥ c)", "relative_intensity": 33, "raman_active": true, "kinetic_energy": "Al 86%", "motion": "stretches Al–As"}]}, "structure": {"cell": {"a": 4.196, "c": 17.837}, "sites": [["In", "4e", 0, 0, 0.3374], ["Al", "2a", 0, 0, 0], ["As", "2c", 0, 0.5, 0.25], ["As", "4f", 0, 0.5, 0.5742]], "relaxed_in": "r²SCAN+rVV10", "starting_structure": "a calculated one, made by putting other elements into a structure from the Materials Project or the Crystallography Open Database and relaxing it with the learned potential PET-OMat"}, "ground_state": {"method": "r²SCAN+rVV10", "program": "dft", "energy_above_hull_meV_per_atom": 13, "magnetic_order": "none"}, "notes_on_the_results": {"notes": ["The Born charges, as means over directions and each element's atoms, are 2.51 for In, 2.22 for Al and −2.41 for As.", "The remaining notes are on the crystal's structure and ground state.", "At its size, the gap in r²SCAN+rVV10 is typically 20 to 40% too narrow, by our tests, and can be under half the real one."]}, "run_times": {"this_property": ["r²SCAN+rVV10 finite-difference Γ-point phonons with their ground state (6 atoms, 144 k-points): 33 s on 16 vCPUs (AMD EPYC).", "r²SCAN DFPT permittivity and Born charges with their ground state (6 atoms, 144 k-points, 576-point k-mesh for the density and further k-points of its own for the field's response): 2.1 min on 4 vCPUs (AMD EPYC).", "Together these used 17 vCPU-minutes."]}}